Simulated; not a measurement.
{"formula": "LuTaO4", "space_group": "P2/c", "property": "core-level shift in X-ray photoemission", "of": {"line": "Lu 4d", "reference": "lutetium, in space group 194"}, "method": {"name": "r²SCAN without spin–orbit coupling, with a core electron taken out of one atom in a supercell of 48 atoms, and the valence electrons relaxed (ΔSCF). Our own script subtracts the reference crystal's result", "program": "VASP 6.6.1, with our DFT code and pydefect 0.10.1 for a charged supercell's images", "known_error": "We have set no line of Lu against a measurement, and it may miss by more than other elements' did. In our tests on 16 lines of oxides with a gap, 11 shifts were 0.4 to 1.5 eV above the measured ones, by 1.1 on average, and the others, which were Ti's and those of the narrow-gap Bi₂O₂Se, were up to 0.8 below them."}, "notes": ["The hole leaves the supercell charged. The screening part includes a correction of +0.57 eV for its periodic images, with the electrons' permittivity of 4.3 to 4.6 that our DFT code gives in r²SCAN.", "Counted from the valence band's top, as the known error's measurements of such crystals are too, a shift tells as much of that top as of the atom's charge. Counted from the Fermi level, as most spectra are, the line would lie higher by up to that top's real distance from the conduction band. The top is r²SCAN's, whose error differs between kinds of state, so a small shift between two crystals with unlike tops may be the functional's.", "The f states of Lu are treated as ordinary bands, without spin–orbit coupling or a correction for their correlation. If they lie at the valence band's top, the energy, which is counted from there, is less sure than usual.", "A positive shift is a higher binding energy than the reference's. The initial-state part is from the level's depth in the ground state, and the screening part is positive where the hole is screened less well than in the reference. Satellites, vibrations and surfaces are left out.", "The level's depth is from the crystal's own cell, and the screening part from two runs of the supercell with the same settings, with the hole and without. There the hole's atom is a species of its own, and the others may have softer PAW files.", "The reference was calculated at its structure as relaxed in r²SCAN.", "The remaining notes are on the crystal's structure and ground state.", "In a wide-gap oxide of Ti, V, Nb, Ta, Mo or W, the gap in r²SCAN is typically 0 to 15% below the measured edge of absorption, by our tests.", "With spin–orbit coupling a gap in r²SCAN is usually too narrow, so it needn't be nearer the real one than the gap without."], "structure": {"cell": {"a": 5.054, "b": 5.428, "c": 5.232, "beta": 96.04}, "sites": [["Lu", "2e", 0, 0.2309, 0.25], ["Ta", "2f", 0.5, 0.6967, 0.25], ["O", "4g", 0.2476, 0.0833, 0.595], ["O", "4g", 0.267, 0.4326, -0.0008]], "relaxed_in": "r²SCAN", "starting_structure": "a calculated one from the Materials Project"}, "values": {"binding_energy_shift_eV": -1.52, "initial_state_part_eV": -3.59, "screening_part_eV": 2.07, "counted_from": "the valence band's top", "reference_counted_from": "the Fermi level"}, "ground_state": {"method": "r²SCAN", "program": "our DFT code", "energy_above_hull_meV_per_atom": 0, "magnetic_order": "none"}, "notes_on_the_results": {"notes": ["Only the shift is given, since we have no measured line of the reference to set a scale."]}, "run_times": {"this_property": ["Our DFT code, r²SCAN DFPT permittivity and Born charges with their ground state (12 atoms, 72 k-points, 288-point k-mesh for the field's response in a reduced basis): 66 s on 16 vCPUs (AMD EPYC).", "pydefect, image-charge correction: 2 s on 4 vCPUs (AMD EPYC).", "Its runs, timed or not, include those on its reference."]}}